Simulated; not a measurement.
{"formula": "Ti5Rh6In", "space_group": "P2/m", "property": "magnetic moments under pressure", "method": {"name": "r²SCAN, from cells of slightly less and more volume with the shape and atoms relaxed, at 0 K", "program": "dft", "known_error": "In our tests of r²SCAN on three strongly magnetic metals, the net moment's fall with pressure was within 12% of the measured one in two of them, but three times too small in YFe₂, and in 29 crystals whose d ln m/d ln V was 1 or more, another meta-GGA found no magnetic order in half, and typically differed by a factor of two in the rest."}, "notes": ["The remaining notes are on the crystal's structure and ground state.", "r²SCAN can give a metal moments that are too large, or that the real one lacks, and can choose the wrong order."], "values": {"log_moment_slope_with_log_volume": 1.83, "hydrostatic_bulk_modulus_GPa": 196}, "structure": {"cell": {"a": 4.517, "b": 5.956, "c": 6.824, "beta": 100.81}, "sites": [["Ti", "1a", 0, 0, 0], ["Ti", "2m", 0.3121, 0, 0.6739], ["Ti", "2n", 0.3181, 0.5, 0.6727], ["Rh", "2j", 0.5, 0.2415, 0], ["Rh", "4o", 0.2002, 0.249, 0.3533], ["In", "1b", 0, 0.5, 0]], "relaxed_in": "r²SCAN", "starting_structure": "a calculated one from the Alexandria database"}, "ground_state": {"method": "r²SCAN", "program": "dft", "energy_above_hull_meV_per_atom": 14, "magnetic_order": "antiferromagnetic"}, "notes_on_the_results": {"notes": ["With 2% less and more volume (steps of 0.02 in ln V), and the shape and atoms relaxed, in the same magnetic order, the pressure changes by +4.11 and −3.73 GPa, which is a bulk modulus of 196 GPa. Each 1% of volume changes a by 0.31%, b by 0.36% and c by 0.33%, and the angles too.", "The integral of the spin density's size, which is 0.10 μB per atom, changes by −3.51% when squeezed and by +3.79% when stretched, so d ln m/d ln V is 1.83."]}, "run_times": {"this_property": ["r²SCAN relaxation in a fixed cell, 9 runs (24 atoms, 270 k-points, spin-polarised): from 55 s (1 step) to 2.3 min (4 steps) on 16 vCPUs (AMD EPYC), summing to 13 min."]}}